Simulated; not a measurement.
{"title": "H(g) + Cl* → HCl(g), at a surface Si atom on otherwise H-covered 4H-SiC(11-20)", "sort": "abstraction by a radical", "process": "epitaxy on 4H-SiC from the vapour, or its doping, pretreatment or contamination", "equation": "H(g) + Cl* → HCl(g)", "surface": "H-covered 4H-SiC(11-20): the unreconstructed a-plane. Each dangling bond bears H, except at the reacting site. The site is two bonded surface atoms (Si and C), of which the first bears Cl and the second H. The step takes place at the first of those two atoms. In the equation, * marks a group on the surface.", "molecules": ["atomic hydrogen"], "series": [{"series": "abstraction by a radical, as the face changes (reaction: H(g) + Cl* → HCl(g); crystal: 4H-SiC; cover of the other sites: H; other atom's group: H)", "what_changes": "the face", "here": "(11-20), at a surface Si atom"}, {"series": "abstraction by a radical, as the reaction changes (crystal: 4H-SiC; face: (11-20); cover of the other sites: H; other atom's group: H; at a surface Si atom)", "what_changes": "the reaction", "here": "H(g) + Cl* → HCl(g)"}], "method": {"slab": "The slab has 5 atomic layers, and was built at the bulk's r²SCAN+rVV10 lattice constants. Its lowest layer is held, as is the underside's ending of H. The top's reconstruction and cover were chosen, and weren't tested against others. For this record DFT relaxed all but the 32 held atoms of the slab's 112 (Si₄₀C₄₀H₃₁Cl), in a periodic cell of 10.65 by 10.07 Å at 90° (1.07 nm²) that is 25 Å high.", "dft": "Plane-wave PAW DFT in our DFT code, with a cutoff of 510 eV (around which the plane waves fade out), a 2×2 mesh of k-points shifted from Γ by 0.5 and 0.5 of a step, Gaussian smearing of 0.02 eV and a dipole correction. Each gas is one molecule in a box, at the same cutoff. Structures were converged on r²SCAN+rVV10's own forces, to 0.03 eV/Å unless a doubt says otherwise, by our optimiser, in which a learned potential only chooses the next point. Each energy is then a single point with a search for lower electronic states, magnetic ones included. The values in HSE06-D3(BJ), rev-vdW-DF2, RPBE and ωB97M-V are such single points on r²SCAN+rVV10's structures, and not those methods' own minima or saddles. RPBE has no dispersion term, so can put a state that dispersion binds, as it does a large adsorbed molecule, far too high.", "search": "Paths were searched with the potential PET-MAD (PET-MAD-S 1.6, learned from r²SCAN without spin), with D3(BJ) added. From 1 choice of reacting atoms it relaxed 80 poses with the bonds half made, tried to climb from 5 of them to saddles, and drove the bonds from 10 other starts, and found 6 paths, repeats included. One of the lowest paths was then tried in DFT. Each saddle has a negative curvature in DFT, and was followed down on both sides. A lower path, or another reaction altogether, may exist. Any barrier between the gas and the path's start wasn't searched for in DFT.", "clusters": "A value “on a cluster” is the slab's in ωB97M-V, plus the named method's less ωB97M-V's on C3H10ClSi, which is cut from each structure around the reacting atoms, with H on its 7 cut bonds. A gas is its own cluster. Those runs are our DFT code's, all-electron and scalar-relativistic, with the functionals in x2c-TZVPPall with added diffuse functions, and with no counterpoise correction. CCSD(T) is on restricted Hartree–Fock orbitals, with a frozen core and frozen natural orbitals, in x2c-TZVPPall, and MP2 adds the step to x2c-QZVPPall with diffuse functions, without extrapolating. Whatever the cluster leaves out, such as most of a molecule's binding by dispersion, stays the hybrid's. As a test of the cut, the change from r²SCAN+rVV10 to ωB97M-V in the barrier differs by 0.07 eV between cluster and slab, or 15% of that value.", "zero_point_terms": "They are harmonic, from the vibrations of 8 atoms at and around the reacting bonds, with all the others held. Each is for r²SCAN+rVV10's own states, and needn't suit a method whose value is between others."}, "known_errors": ["This sort of step missed our check against measurements. Against 3 measured activation energies for an H atom to take hydrogen from silicon or diamond, with zero-point terms added and the lowest of our mechanisms for each, r²SCAN+rVV10 was off by 0.15 eV on average (131% of their mean size), and too low in each. Most of that error is diamond's, as silicon has almost no barrier.", "In 94 random steps of this kind, a second search with two to four times the tries found a path more than 0.1 eV lower, or one with no barrier, in 6, where barriers averaged 1.0 eV. Six slower ones hadn't ended, and neither search can find a mechanism that wasn't among its routes.", "On our structures, mostly of non-metals, VASP's single points repeated 133 of r²SCAN+rVV10's barriers to 0.008 eV on average (1% of their mean size), and 159 reaction energies to 0.012 eV (1%). A finer k-mesh moved such values by under 0.01 eV on average (under 1%), and by 0.17 eV at most.", "Energies are electronic ones, extrapolated to no smearing, with no zero-point, thermal or entropy terms and no spin–orbit coupling. They hold for this slab and coverage, and the slab's size wasn't varied for this case."], "reacting_bonds": {"site_and_mechanism": "the radical bonds to the Cl atom", "bonds_to_form": ["H113–Cl112"], "bonds_to_break": ["Si9–Cl112"]}, "outcome": "One saddle was found on the path.", "values": [{"quantity": "barrier", "definition": "The energy of the saddle less that of intermediate 1. That minimum lies above the reactants apart in ωB97M-V, so there the rise from the gas is larger.", "eV": {"r²SCAN+rVV10": 0.47, "CCSD(T) on a cluster": 0.75, "HSE06-D3(BJ)": 0.58, "rev-vdW-DF2": 0.31, "RPBE": 0.25, "ωB97M-V": 0.75}, "agreement": "The slab's 4 methods with dispersion span 0.44 eV, or 94% of r²SCAN+rVV10's value.", "zero_point_term_to_add_eV": {"r²SCAN+rVV10": 0.03}}, {"quantity": "saddle's energy from the gas", "definition": "The energy of the saddle less that of the reactants apart. It's negative where the saddle lies below the gas's level.", "eV": {"r²SCAN+rVV10": 0.4, "CCSD(T) on a cluster": 0.78, "HSE06-D3(BJ)": 0.56, "rev-vdW-DF2": 0.23, "RPBE": 0.33, "ωB97M-V": 0.8}, "agreement": "The slab's 4 methods with dispersion agree on the sign, and span 0.57 eV, or 142% of r²SCAN+rVV10's value. RPBE, without dispersion, has the same sign as r²SCAN+rVV10.", "zero_point_term_to_add_eV": {"r²SCAN+rVV10": 0.05}}, {"quantity": "reverse barrier", "definition": "The energy of the saddle less that of the path's end.", "eV": {"r²SCAN+rVV10": 0.3, "CCSD(T) on a cluster": 0.58, "HSE06-D3(BJ)": 0.35, "rev-vdW-DF2": 0.31, "RPBE": 0.55, "ωB97M-V": 0.49}, "agreement": "The slab's 4 methods with dispersion span 0.19 eV, or 63% of r²SCAN+rVV10's value.", "zero_point_term_to_add_eV": {"r²SCAN+rVV10": -0.1}}, {"quantity": "largest rise", "definition": "Each method's own largest rise from one state to a later one, between the reactants and the products, among the states that it calculated. In r²SCAN+rVV10 it's from intermediate 1 to the saddle.", "eV": {"r²SCAN+rVV10": 0.47, "CCSD(T) on a cluster": 0.78, "HSE06-D3(BJ)": 0.58, "rev-vdW-DF2": 0.31, "RPBE": 0.33, "ωB97M-V": 0.8}, "agreement": "The slab's 4 methods with dispersion span 0.49 eV, or 104% of r²SCAN+rVV10's value.", "zero_point_term_to_add_eV": {"r²SCAN+rVV10": 0.03}}, {"quantity": "adsorption energy", "definition": "The energy of intermediate 1 less that of the reactants apart. It's negative where the gas binds, before it reacts. Only places near the reacting sites were searched.", "eV": {"r²SCAN+rVV10": -0.08, "CCSD(T) on a cluster": 0.03, "HSE06-D3(BJ)": -0.02, "rev-vdW-DF2": -0.08, "RPBE": 0.08, "ωB97M-V": 0.04}, "agreement": "The slab's 4 methods with dispersion disagree on the sign, and span 0.12 eV. RPBE, without dispersion, has the opposite sign to r²SCAN+rVV10.", "zero_point_term_to_add_eV": {"r²SCAN+rVV10": 0.02}}, {"quantity": "reaction energy", "definition": "The energy of the products apart less that of the reactants apart. It's negative where the step releases energy. The surface after was relaxed from this path's end, and may not be in its lowest form.", "eV": {"r²SCAN+rVV10": 0.24, "CCSD(T) on a cluster": 0.34, "HSE06-D3(BJ)": 0.4, "rev-vdW-DF2": 0.08, "RPBE": -0.24, "ωB97M-V": 0.45}, "agreement": "The slab's 4 methods with dispersion agree on the sign, and span 0.37 eV, or 154% of r²SCAN+rVV10's value. RPBE, without dispersion, has the opposite sign to r²SCAN+rVV10.", "zero_point_term_to_add_eV": {"r²SCAN+rVV10": 0.13}}, {"quantity": "reaction energy before anything leaves", "definition": "The energy of the path's end less that of the reactants apart.", "eV": {"r²SCAN+rVV10": 0.09, "CCSD(T) on a cluster": 0.19, "HSE06-D3(BJ)": 0.21, "rev-vdW-DF2": -0.08, "RPBE": -0.21, "ωB97M-V": 0.3}, "agreement": "The slab's 4 methods with dispersion disagree on the sign, and span 0.38 eV. RPBE, without dispersion, has the opposite sign to r²SCAN+rVV10.", "zero_point_term_to_add_eV": {"r²SCAN+rVV10": 0.15}}, {"quantity": "desorption energy of what leaves", "definition": "The energy of the products apart less that of the path's end. It includes the surface's relaxation afterwards, and no barrier to it was searched for.", "eV": {"r²SCAN+rVV10": 0.15, "CCSD(T) on a cluster": 0.15, "HSE06-D3(BJ)": 0.19, "rev-vdW-DF2": 0.16, "RPBE": -0.03, "ωB97M-V": 0.15}, "agreement": "The slab's 4 methods with dispersion agree on the sign, and span 0.04 eV, or 27% of r²SCAN+rVV10's value.", "zero_point_term_to_add_eV": {"r²SCAN+rVV10": -0.03}}], "rate_constants": {"about": "log₁₀ of rates in s⁻¹ over one saddle at one site, by harmonic transition-state theory. Each takes its method's energies, and r²SCAN+rVV10's quantum vibrations of the atoms that the zero-point terms cover, with those under 50 cm⁻¹ raised to that. The spread is that of the methods with dispersion. It isn't the whole error, since tunnelling, other paths, anharmonic motion and the other atoms' entropy are left out. None is given where a barrier is too low for the theory, or from a molecule that the method binds by under 3kT. They haven't been checked against measurements, and aren't rates of growth or etching.", "tables": [{"of": "From the gas over the saddle. It's for a free site and an ideal gas at 1 Torr, and holds while adsorbed molecules mostly desorb again. None is given where they would mostly fill the site.", "rates": [{"celsius": 1100, "log10_per_second": {"r²SCAN+rVV10": 3.9, "CCSD(T) on a cluster": 2.5, "HSE06-D3(BJ)": 3.3, "rev-vdW-DF2": 4.5, "RPBE": 4.2, "ωB97M-V": 2.5}, "spread_in_decades": 2.0}, {"celsius": 1350, "log10_per_second": {"r²SCAN+rVV10": 4.2, "CCSD(T) on a cluster": 3.0, "HSE06-D3(BJ)": 3.7, "rev-vdW-DF2": 4.7, "RPBE": 4.4, "ωB97M-V": 3.0}, "spread_in_decades": 1.7}, {"celsius": 1600, "log10_per_second": {"r²SCAN+rVV10": 4.4, "CCSD(T) on a cluster": 3.4, "HSE06-D3(BJ)": 4.0, "rev-vdW-DF2": 4.8, "RPBE": 4.6, "ωB97M-V": 3.3}, "spread_in_decades": 1.5}]}]}, "notes": ["Where two minima follow each other on the path, the saddle between them wasn't located. They can differ in conformation or in bonding."], "states": {"about": "All of these are r²SCAN+rVV10's, unless a key names another method. An atom's number is its place in the cell, and a bonded neighbour is any atom within about 1.3 times the sum of the covalent radii, which at a saddle can be a mere contact. Energies count from the surface before the step, with any arriving gas far away. An imaginary wavenumber is from DFT's curvature along a direction that the optimiser's model gave, so its size is a lower limit. Stiff vibrations are the harmonic ones above 1300 cm⁻¹, of the atoms around the reacting bonds alone. Atoms' moments are Hirshfeld's. A slab's gap and edges are those of the whole thin slab at its k-points, surface states and underside included, so they aren't the material's own. Those points omit Γ, so they can overstate even the slab's gap, and serve only to compare states. Where a molecule has no bound empty level, its LUMO is a state of its box. The dipole is the whole cell's, and is positive where its positive end is on top.", "in_order": [{"state": "the surface before the step", "is": "a minimum", "lengths_Å": {"Si9–Cl112": 2.1}, "stiff_vibrations_per_cm": [3026, 3046], "bonded_neighbours_Å": {"Si9": "C8 1.85, C11 1.86, C23 1.87, Cl112 2.10", "Cl112": "Si9 2.10"}, "bader_charges_e": {"Si9": 2.92, "Cl112": -0.79}, "gap_eV": {"r²SCAN+rVV10": 3.95, "HSE06-D3(BJ)": 4.55}, "band_edges_from_the_vacuum_eV": {"r²SCAN+rVV10": {"highest_filled": -5.85, "lowest_empty": -1.9}, "HSE06-D3(BJ)": {"highest_filled": -6.25, "lowest_empty": -1.7}}, "dipole_e_Å": -0.15}, {"state": "the arriving gas", "is": "an atom of H", "bonded_neighbours_Å": {"H113": "none"}, "bader_charges_e": {"H113": 0.0}, "moments_muB": {"molecule": 1.0, "H113": 1.0}}, {"state": "the path's start", "is": "a minimum", "energy_eV": -0.02, "lengths_Å": {"H113–Cl112": 3.42, "Si9–Cl112": 2.1}}, {"state": "intermediate 1", "is": "a minimum", "energy_eV": -0.08, "lengths_Å": {"H113–Cl112": 3.27, "Si9–Cl112": 2.1}, "stiff_vibrations_per_cm": [3024, 3046], "bonded_neighbours_Å": {"Si9": "C8 1.85, C11 1.86, C23 1.87, Cl112 2.10", "Cl112": "Si9 2.10", "H113": "none"}, "bader_charges_e": {"Si9": 2.92, "Cl112": -0.79, "H113": -0.01}, "moments_muB": {"cell": 1.0, "H113": 0.85}, "gap_eV": {"r²SCAN+rVV10": 2.98, "HSE06-D3(BJ)": 4.16}, "dipole_e_Å": -0.18}, {"state": "the saddle", "is": "a saddle", "energy_eV": 0.4, "lengths_Å": {"H113–Cl112": 1.53, "Si9–Cl112": 2.39}, "angles_deg": {"Si9–Cl112–H113": 171}, "imaginary_wavenumber_per_cm": 340, "stiff_vibrations_per_cm": [3029, 3040], "bonded_neighbours_Å": {"Si9": "C8 1.85, C11 1.86, C23 1.87, Cl112 2.39", "Cl112": "H113 1.53, Si9 2.39", "H113": "Cl112 1.53"}, "bader_charges_e": {"Si9": 2.57, "Cl112": -0.53, "H113": 0.08}, "moments_muB": {"cell": 1.0, "H113": 0.4, "Si9": 0.24, "Cl112": 0.18}, "gap_eV": {"r²SCAN+rVV10": 1.89, "HSE06-D3(BJ)": 2.21}, "dipole_e_Å": -0.18}, {"state": "the path's end", "is": "a minimum", "energy_eV": 0.09, "lengths_Å": {"H113–Cl112": 1.29, "Si9–Cl112": 3.44}, "stiff_vibrations_per_cm": [2864, 3027, 3030], "bonded_neighbours_Å": {"Si9": "C8 1.87, C11 1.88, C23 1.88", "Cl112": "H113 1.29", "H113": "Cl112 1.29"}, "bader_charges_e": {"Si9": 2.18, "Cl112": -0.31, "H113": 0.27}, "moments_muB": {"cell": 1.0, "Si9": 0.55}, "gap_eV": {"r²SCAN+rVV10": 1.83, "HSE06-D3(BJ)": 2.26}, "dipole_e_Å": 0.19}, {"state": "the surface after the step", "is": "a minimum", "stiff_vibrations_per_cm": [3029, 3034], "bonded_neighbours_Å": {"Si9": "C8 1.87, C11 1.88, C23 1.88"}, "bader_charges_e": {"Si9": 2.15}, "moments_muB": {"cell": 1.0, "Si9": 0.6}, "gap_eV": {"r²SCAN+rVV10": 1.9, "HSE06-D3(BJ)": 2.34}, "band_edges_from_the_vacuum_eV": {"r²SCAN+rVV10": {"highest_filled": -4.56, "lowest_empty": -2.65}, "HSE06-D3(BJ)": {"highest_filled": -4.84, "lowest_empty": -2.5}}, "dipole_e_Å": -0.01}, {"state": "the leaving gas", "is": "a molecule of HCl", "lengths_Å": {"H113–Cl112": 1.28}, "stiff_vibrations_per_cm": [2973], "bonded_neighbours_Å": {"Cl112": "H113 1.28", "H113": "Cl112 1.28"}, "bader_charges_e": {"Cl112": -0.29, "H113": 0.29}, "homo_lumo_gap_eV": {"r²SCAN+rVV10": 7.78, "HSE06-D3(BJ)": 8.29}}]}, "structures": {"about": "Positions in Å of the reacting groups and the atoms that hold them, with the vacuum along +z. The slab is periodic in its plane, so two bonded atoms may be printed a cell apart. The minima and saddles are r²SCAN+rVV10's.", "the path's start": "C8 6.20 4.39 13.31; Si9 4.48 5.08 13.34; C11 4.46 6.93 13.31; C23 3.55 4.40 11.85; Cl112 3.71 4.58 15.23; H113 4.20 5.05 18.58", "the saddle": "C8 6.20 4.38 13.32; Si9 4.47 5.07 13.31; C11 4.46 6.93 13.31; C23 3.55 4.40 11.83; Cl112 3.71 4.58 15.52; H113 3.42 4.39 17.01", "the path's end": "C8 6.19 4.38 13.32; Si9 4.45 5.05 13.32; C11 4.45 6.93 13.32; C23 3.55 4.40 11.80; Cl112 3.51 4.59 16.60; H113 3.32 4.54 17.87"}, "run_times": ["relaxations with the learned potential PET-MAD and D3(BJ) (112 atoms): 28 s on 8 vCPUs (AMD EPYC).", "search for the step's paths with the learned potential PET-MAD and D3(BJ) (113 atoms): 2,702 s on 16 vCPUs (AMD EPYC).", "r²SCAN+rVV10 relaxation in our DFT code, with the learned potential PET-MAD choosing the steps, 4 runs (111 to 113 atoms): 94 to 400 s each on 16 vCPUs (AMD EPYC, AMD EPYC 9755, Intel Xeon).", "r²SCAN+rVV10 single point in our DFT code, with a search for lower electronic states, 8 runs (111 to 113 atoms): 108 to 229 s each on 16 vCPUs (AMD EPYC, AMD EPYC 9755, Intel Xeon).", "r²SCAN+rVV10 relaxation of a molecule in our DFT code, with the learned potential PET-MAD choosing the steps, 2 runs (1 to 2 atoms): 22 to 35 s each on 8 vCPUs (AMD EPYC, AMD EPYC 9755).", "r²SCAN+rVV10 single point of a molecule in our DFT code, with a search for lower electronic states, 2 runs (1 to 2 atoms): 26 to 34 s each on 8 vCPUs (AMD EPYC, AMD EPYC 9755).", "r²SCAN+rVV10 search for saddles and their ends in our DFT code, with the learned potential PET-MAD choosing the steps (113 atoms): 1,361 s on 16 vCPUs (AMD EPYC).", "rev-vdW-DF2 single point of a molecule in our DFT code, with a search for lower electronic states, 2 runs (1 to 2 atoms): 10 to 12 s each on 8 vCPUs (AMD EPYC, AMD EPYC 9755).", "RPBE single point of a molecule in our DFT code, with a search for lower electronic states, 2 runs (1 to 2 atoms): 6 to 7 s each on 8 vCPUs (AMD EPYC, AMD EPYC 9755).", "HSE06-D3(BJ) single point of a molecule in our DFT code, with a search for lower electronic states, 2 runs (1 to 2 atoms): 8 to 11 s each on 8 vCPUs (AMD EPYC, AMD EPYC 9755).", "ωB97M-V single point of a molecule in our DFT code, with a search for lower electronic states, 2 runs (1 to 2 atoms): 18 to 62 s each on 8 vCPUs (AMD EPYC, AMD EPYC 9755).", "rev-vdW-DF2 single point in our DFT code, with a search for lower electronic states (112 atoms): 42 s on 16 vCPUs (AMD EPYC).", "RPBE single point in our DFT code, with a search for lower electronic states (112 atoms): 80 s on 16 vCPUs (AMD EPYC 9755).", "HSE06-D3(BJ) single point in our DFT code, with a search for lower electronic states (112 atoms): 275 s on 16 vCPUs (AMD EPYC).", "ωB97M-V single point in our DFT code, with a search for lower electronic states (112 atoms): 1,876 s on 16 vCPUs (Intel Xeon 6975P-C).", "rev-vdW-DF2 single points on 4 structures in our DFT code, with a search for lower electronic states (113 atoms): 277 s on 16 vCPUs (AMD EPYC).", "RPBE single points on 4 structures in our DFT code, with a search for lower electronic states (113 atoms): 260 s on 16 vCPUs (AMD EPYC).", "HSE06-D3(BJ) single points on 4 structures in our DFT code, with a search for lower electronic states (113 atoms): 1,787 s on 16 vCPUs (AMD EPYC 9755).", "ωB97M-V single points on 4 structures in our DFT code, with a search for lower electronic states (113 atoms): 14,856 s on 16 vCPUs (AMD EPYC).", "r²SCAN+rVV10 force constants by finite differences in our DFT code, 5 runs (111 to 113 atoms): 363 to 863 s each on 16 vCPUs (AMD EPYC).", "r²SCAN+rVV10 force constants by finite differences in our DFT code, 2 runs (1 to 2 atoms): 24 to 52 s each on 8 vCPUs (AMD EPYC, AMD EPYC 9755).", "single points of a molecule or a capped cluster in HSE06-D3(BJ), ωB97M-V, r²SCAN+rVV10, in a triple-zeta basis, in our DFT code, 7 runs (1 to 15 atoms): 3 to 37 s each on 8 vCPUs (AMD EPYC, Intel Xeon).", "CCSD(T) of a molecule or a capped cluster in a triple-zeta basis, with MP2 in a quadruple-zeta one, in our DFT code, 7 runs (1 to 15 atoms): 2 to 295 s each on 8 vCPUs (AMD EPYC, Intel Xeon)."]}